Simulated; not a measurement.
{"formula": "Cs5PS4Cl2", "space_group": "Amm2", "property": "band gap", "method": {"name": "HSE06, without phonons or spin–orbit coupling, but for the values that name the coupling", "program": "dft", "known_error": "In our tests on 150 semiconductors to which it gave 1 to 4 eV, HSE06 missed the measured gap by 0.3 eV on average, and was up to about 1 eV too narrow in ionic ones."}, "notes": ["Coordinates of k are in the reciprocal axes of the conventional cell."], "structure": {"cell": {"a": 10.13, "b": 11.129, "c": 8.037}, "sites": [["Cs", "2a", 0, 0, 0], ["Cs", "8f", 0.2657, 0.1852, 0.4939], ["P", "2b", 0.5, 0, 0.9641], ["S", "4c", 0.3338, 0, 0.1117], ["S", "4e", 0.5, 0.1476, 0.8116], ["Cl", "4d", 0, 0.2447, 0.7444]], "relaxed_in": "r²SCAN+rVV10", "starting_structure": "a calculated one, made by putting other elements into a structure from the Materials Project or the Crystallography Open Database and relaxing it with the learned potential PET-OMat"}, "values": {"band_gap_eV": 3.83, "gap_type": "indirect, but nearly direct", "valence_top_at": "zone-boundary point k = (0, 0.5, 0.5)", "conduction_bottom_at": "zone-boundary point k = (0, 1, 0)", "least_direct_gap_eV": 3.85, "least_direct_gap_at": "zone-boundary point k = (0, 1, 0)", "band_gap_with_spin_orbit_eV": 3.83}, "ground_state": {"method": "r²SCAN+rVV10", "program": "dft", "energy_above_hull_meV_per_atom": 85, "band_gap_eV": 3.03, "magnetic_order": "none"}, "notes_on_the_results": {"notes": ["Spin–orbit coupling doesn't change the gap in r²SCAN on this structure, and so is taken not to change HSE06's."]}, "run_times": {"this_property": ["HSE06 single point with band energies (12 atoms, 16 k-points, bands at 3 k-points): 15 s on 16 vCPUs (Intel Xeon).", "r²SCAN single point, 2 runs (12 atoms): 13 s (24 k-points) and 25 s (96 k-points) on 4 vCPUs (Intel Xeon).", "r²SCAN single point with band energies (12 atoms, 24 k-points, bands at 54 k-points): 9 s on 16 vCPUs (AMD EPYC).", "r²SCAN single point with band energies (12 atoms, 24 k-points, bands at 19 k-points): 44 s on 4 vCPUs (Intel Xeon).", "r²SCAN+SOC single point with band energies (12 atoms, 24 k-points, with a search for the band edges over many further k-points): 1.9 min on 16 vCPUs (Intel Xeon).", "Together these used 42 vCPU-minutes.", "Of these, the runs added for a study of the band edges with spin–orbit coupling (methods run: r²SCAN, r²SCAN+SOC) used 38 vCPU-minutes.", "A calculation may also rest on runs that weren't added for it."]}}